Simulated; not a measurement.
{"formula": "K3Bi2V3O12", "space_group": "C2/c", "property": "spin–orbit splittings at the band edges", "method": {"name": "r²SCAN with spin–orbit coupling", "program": "dft", "known_error": "In our tests on 11 semiconductors with no atom heavier than tellurium, r²SCAN's split-off energies were typically 5% under the measured ones (in Carrier and Wei, arXiv:cond-mat/0403409), while its gaps are usually too narrow, and its spin splittings have had only one test against measurement (Sakano et al., arXiv:1205.3005)."}, "notes": ["The bands, and so the gap, were made self-consistent with spin–orbit coupling, with no atom moved.", "The crystal has an inversion, which with time reversal keeps every level twofold, so no band's spins are split.", "Coordinates of k are in the reciprocal axes of the conventional cell.", "The remaining notes are on the crystal's structure and ground state.", "With spin–orbit coupling a gap in r²SCAN is usually too narrow, so it needn't be nearer the real one than the gap without."], "caution": "The crystal's structure or ground state is in some doubt; see the notes after the results.", "structure": {"cell": {"a": 13.949, "b": 13.833, "c": 7.123, "beta": 113.09}, "sites": [["K", "4a", 0, 0, 0], ["K", "4e", 0, 0.2258, 0.25], ["K", "4e", 0, 0.4837, 0.25], ["Bi", "8f", 0.2345, 0.3544, 0.154], ["V", "4e", 0, 0.7441, 0.25], ["V", "8f", 0.241, 0.3891, 0.6372], ["O", "8f", 0.0709, 0.3313, 0.9531], ["O", "8f", 0.0746, 0.184, 0.6712], ["O", "8f", 0.1473, 0.0635, 0.3554], ["O", "8f", 0.1652, 0.4804, 0.6581], ["O", "8f", 0.1761, 0.3348, 0.4015], ["O", "8f", 0.2346, 0.1918, 0.156]], "relaxed_in": "r²SCAN", "starting_structure": "a measured one from the Crystallography Open Database"}, "values": {"r²SCAN_gap_without_the_coupling_eV": 3.23, "r²SCAN_gap_with_the_coupling_eV": 2.98, "valence_top_at": "near k = (0.33, 0, 0.42)", "conduction_bottom_at": "near k = (0, 0, 0.42)", "valence_spin_splitting_meV": 0, "valence_spin_splitting_coefficient_α_eV_Å": 0, "conduction_spin_splitting_meV": 0, "conduction_spin_splitting_coefficient_α_eV_Å": 0}, "ground_state": {"method": "r²SCAN", "program": "dft", "energy_above_hull_meV_per_atom": 0, "magnetic_order": "none"}, "notes_on_the_results": {"notes": ["Without the coupling, neither edge is a threefold level that lies clear of the other bands, so no split-off energy is given.", "The remaining notes are on the crystal's structure and ground state.", "The ground state's band edges weren't searched for again with spin–orbit coupling, so its gap with that may be too wide.", "Without spin–orbit coupling, a wide gap in r²SCAN of an oxide of Bi is typically within about 10% of the measured edge of absorption."]}, "run_times": {"this_property": ["r²SCAN+SOC single point with band energies (40 atoms, 18 k-points, with a search for the band edges over many further k-points): 50 s on 16 vCPUs (AMD EPYC)."]}}